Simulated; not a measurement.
{"formula": "MoNiPd", "space_group": "Imm2", "property": "optical response and colour of a metal", "method": {"name": "r²SCAN", "program": "dft", "known_error": "In our tests on 21 metals, its reflectance near 633 nm missed the measured one by 4 percentage points in the median, but by 19 to 28 in copper, TiN and AuAl₂, and in an earlier test by 38 in VN."}, "notes": ["The spectrum is that of independent particles, without local fields or spin–orbit coupling. The free electrons' damping isn't calculated, but taken as 0.1 eV. The transitions between bands are smeared by 0.1 eV, and their lifetimes, which would smooth peaks and dips, are left out.", "A reflectance is a flat surface's at normal incidence, and the colour is that of its mirror reflection in daylight. They and ε are means over polarisations. The film is free-standing and has that mean ε, and the sunlight is AM1.5G. The sphere is far smaller than the wavelength, and a value for a range is a mean over photon energy. The dip is the lowest clear local minimum from 390 to 750 nm, and its place is only rough.", "The lowest plasmon is taken as the first energy at which ε₁ rises through zero with an ε₂ under 2, or under 5 if that zero is sharp. The strongest peak of energy loss can lie far higher. Over 8 eV ε₁ often grazes zero, so the plasmon can be many eV wide, and another zero could have counted. Its energy hasn't been tested against measurement."], "values": {"unscreened_plasma_energy_of_free_electrons_eV": 5.36, "least_unscreened_plasma_energy_over_polarisations_eV": 4.3, "polarisation_of_plasmon_and_onset": "along a", "lowest_plasmon_eV": 11.8, "interband_onset_eV": null, "reflectance_percent": {"450 nm": 67, "550 nm": 63, "633 nm": 60, "650 nm": 60}, "permittivity_at_633_nm": {"ε1": 5.4, "ε2": 35}, "dip_in_reflectance": {"wavelength_nm": 650, "reflectance_percent": 60}, "interband_ε2": {"0.5 eV": 49, "0.75 eV": 56, "1 eV": 52, "1.25 eV": 39, "1.5 eV": 37, "2 eV": 35, "3 eV": 27, "5 eV": 8.9}, "colour_CIELAB": {"L*": 83, "a*": 0, "b*": -4, "C*": 4}, "sunlight_absorbed_by_an_opaque_piece_percent": 34, "daylight_through_a_10_nm_film_percent": 11, "width_of_hyperbolic_range_eV": 0.0, "absorption_of_a_small_sphere_in_water_um2_per_um3": {"400 to 700 nm": 7.5, "700 to 1350 nm": 3.3}, "mean_interband_ε2_from_800_to_2500_nm": 47}, "structure": {"cell": {"a": 2.684, "b": 3.753, "c": 8.031}, "sites": [["Mo", "2a", 0, 0, 0], ["Ni", "2a", 0, 0, 0.3442], ["Pd", "2a", 0, 0, 0.6764]], "relaxed_in": "r²SCAN", "starting_structure": "a calculated one from the Open Quantum Materials Database"}, "ground_state": {"method": "r²SCAN", "program": "dft", "energy_above_hull_meV_per_atom": 48, "magnetic_order": "none"}, "notes_on_the_results": {"notes": ["The free electrons' plasma energy is 5.36 eV (6.7 along a, 4.7 along b and 4.3 along c). The plasmon is given for light polarised along a, where the crystal conducts best. That polarisation's ε₁ first rises through zero at 1.92 eV, but with an ε₂ of 31 that is too damped to count as a plasmon. The lowest zero that is sharp, or has little loss, is the plasmon at 11.80 eV.", "Up to 8 eV, the mean ε₂ of the transitions between bands has a local peak of 60 at 0.8 eV. For light polarised along a, the ε₂ of the transitions between bands is already over 1 at 0.3 eV, the lowest energy that is looked at, so no onset is given. A clear window, in which it stays under 1 just above the plasmon, is looked for only where the plasmon lies under 5 eV.", "The absorption of a small sphere of it in water has no strong, clear peak between 0.5 and 5 eV, but rises to 58 μm² per μm³ by 5 eV. The sphere's plasmon needs ε₁ near −3.5 and a small ε₂.", "From 0.56 eV to 1.92 eV, ε₁ is negative for one polarisation and positive for another, and that is the widest of several such stretches. But to count as hyperbolic it has to be larger in size than ε₂ in both, and no such range is 0.05 eV wide. Within that stretch it comes nearest at 0.64 eV, where ε is −50 + 78i along a, −19 + 65i along b and 20 + 30i along c."]}, "run_times": {"this_property": ["r²SCAN single point with independent-particle optics (3 atoms, 1,536 k-points, 768-point k-mesh for the optics, 55 bands, k·p interpolation between the k-points): 44 s on 4 vCPUs (AMD EPYC)."]}}